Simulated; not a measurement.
{"formula": "MnSbSe2Br", "space_group": "Pnma", "property": "band gap", "method": {"name": "HSE06, without phonons or spin–orbit coupling, but for the values that name the coupling", "program": "dft", "known_error": "We have no test on such magnets, and in our tests on 44 magnetic insulators of 3d metals HSE06 missed the measured gap by 0.7 eV on average."}, "notes": ["Whether the gap is direct is judged in the zone of the magnetic cell, which is twice as large as the crystal's primitive cell and folds its bands.", "That is with the moments along c, and is only an estimate, since a magnet's band edges may be other states in the two methods.", "The remaining notes are on the crystal's structure and ground state.", "r²SCAN+rVV10 can choose the wrong magnetic order, or give one to a crystal that really has none."], "values": {"band_gap_eV": 2.06, "gap_type": "indirect", "least_direct_gap_eV": 2.28, "band_gap_with_spin_orbit_eV": 1.96}, "structure": {"cell": {"a": 9.896, "b": 3.964, "c": 12.817}, "sites": [["Mn", "4c", 0.0032, 0.25, 0.2359], ["Sb", "4c", 0.3124, 0.25, 0.9621], ["Se", "4c", 0.0558, 0.25, 0.6168], ["Se", "4c", 0.2463, 0.25, 0.3219], ["Br", "4c", 0.4338, 0.25, 0.6108]], "relaxed_in": "r²SCAN+rVV10", "starting_structure": "a measured one from the Crystallography Open Database"}, "ground_state": {"method": "r²SCAN+rVV10", "program": "dft", "energy_above_hull_meV_per_atom": 0, "band_gap_eV": 1.49, "band_gap_with_spin_orbit_eV": 1.4, "magnetic_order": "antiferromagnetic"}, "notes_on_the_results": {"notes": ["The gap with spin–orbit coupling is HSE06's, less the 0.10 eV that the coupling takes from the gap in r²SCAN+rVV10 on this structure."]}, "run_times": {"this_property": ["HSE06 single point with band energies (40 atoms, 4 k-points, bands at 8 k-points, spin-polarised): 3.5 min on 32 vCPUs (AMD EPYC)."]}}